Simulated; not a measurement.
{"film": "amorphous In–Ga–Zn oxide (In:Ga:Zn = 4:2:3)", "defect": "an added water molecule", "series": "Water molecules in amorphous In–Ga–Zn oxide (In:Ga:Zn = 4:2:3), from site to site", "method": "Plane-wave PAW DFT in our DFT code, at the one k-point (¼, ¼, ¼) and at the film's own fixed lattice. r²SCAN found the structures, with the middle of a smooth cutoff at 330 eV in the searches and then at 540 eV. HSE06, DD-PBE0 and HISS are single points at those structures, at 510 eV. DD-PBE0 has 1/ε∞ = 0.267 of exact exchange, by the film's calculated ε∞, and HISS is a double range-separated hybrid. An even number of electrons was relaxed without spin, and then tested for a lower magnetic state in r²SCAN, but not in the hybrids. \"HSE06, relaxed\" is no single point, but has each structure converged again in HSE06. At each charge DFT relaxed starting structures about the site. Where a first round of those gave a form of the wanted sort, with an even number of electrons, a learned potential proposed more. The lowest form of that sort was taken, which needn't be the lowest in the cell. Where hops were searched, it then settled, step by step, into any lower minimum that it reaches with its charge kept, either over less than 0.2 eV or, if that minimum is no hop away, by a way no higher than its lowest hop. The film wasn't annealed about it. Only the neutral molecule was searched, whole or split into two hydroxyls. For those, each H in turn was also tried on every O within 6 Å of the chosen one, so they needn't be neighbours. The first starts lay within about 3.5 Å of the chosen O, and were followed wherever they relaxed to. No dispersion correction was added, which would lower a molecule's energy in the film. Its turning and rattling are treated as harmonic vibrations, which is crude in a wide void. A formation energy counts from the free molecule at rest. The edges are from a 2×2×2 mesh through Γ. Electrons that spread over more than a quarter of the atoms are the band's, and give no value. Atoms' charges and spins, lengths and harmonic wavenumbers are r²SCAN's, the last with all but the defect's own atoms held. A free energy adds the ideal gases, those atoms' modes and an O₂'s spin states, less the chosen O's three modes for each O of the film that those atoms include or replace, and no other change in the film's vibrations or edges. To see whether the glass itself had relaxed, each of r²SCAN's forms was undone and relaxed, which can miss a gain. A form one hop away wasn't, and may include one. It's the end of a hop that was recorded, and others may end lower. In, Ga and Zn count as bonded to O, F or N within 2.65, 2.35 and 2.5 Å, and to Cl within 0.35 more. Two anions are bonded within 2.1 Å, or 2.3 with Cl. A metal's count of O leaves out an added O₂. Its bond to O is broken or made if it passes that length by 0.15 Å on both sides. Coordinates are in Å from the middle of the defect's anions, or from the O that has most of a lone hole, as are a form's distances to the chosen site and to other forms. The film's change leaves out any atom that is added or taken out, with its bonds.", "film's_making": "The film is modelled by 6 cubic, periodic and stoichiometric cells of 168 atoms, with no surface and no hydrogen of their own. A learned potential cooled each from a melt, at 10 K/ps from 1,900 to 700 K, at no pressure. 2 more of this film's cells were dropped for beginning to crystallise. r²SCAN relaxed the cells to zero pressure, though a cube keeps a shear stress of about 1 GPa, and aged them: it put a vacancy (neutral, and +2) or a proton at each O, or a hydride beside each metal atom, relaxed, undid that and relaxed again, and kept any form that was over 0.04 eV lower with no O–O or metal–metal bond. A wider search can still find lower ones. A sputtered or ALD film isn't made so, and its structure may differ.", "known_errors": "At 30 sites of ten such defects in three compositions, r²SCAN's search was repeated with up to twice the starts and other random shakes. Of their 55 forms, 51 kept their energy within 0.05 eV. The other four differed by 0.3 to 0.5 eV (20 to 35% of r²SCAN's mean gap), two each way, so a search can miss a lower form. In cells four times as large, relaxed again in r²SCAN at the lower cutoff and with no new search, 55 formation energies moved by 0.13 eV, and 39 levels by 0.12 (root mean squares; both about 9% of that gap). Those of charged added O, of two holes and of two trapped electrons moved by up to 0.5. At the same structures, 16 r²SCAN levels differed in VASP by 0.04 eV, and 47 formation energies by 0.08 (root mean squares; 3 and 6% of that gap).", "lab_check": "No energy or level of this defect in an amorphous film was compared with a measurement, so those and their trends with composition are unchecked. In crystals, the enthalpies of making Zn(OH)₂, GaOOH and In(OH)₃ from their metals' oxides and water vapour were compared with measured ones, at 298 K and with r²SCAN's harmonic modes. HSE06's were 20% off (0.14 eV for each H₂O; a root mean square), within our bar of 0.2 eV, DD-PBE0's 19%, HISS's 18% and r²SCAN's 6%. HSE06's changes between metals were off by 97% of the measured changes (0.2 eV), which misses our bar of 50%, mostly as it binds GaOOH's water too weakly. The other hybrids' were about as far off, and r²SCAN's by 25%.", "cell": {"atoms": "In32 Ga16 Zn24 O96", "side_Å": 12.83, "film's_density_g/cm³": 6.04}, "site": "cell 1, site 76, an O that was chosen beside its cell's widest void", "cell's_gap_eV": {"r²SCAN": 1.17, "HSE06": 2.24, "DD-PBE0": 3.1, "HISS": 3.19, "HSE06, relaxed": 2.29}, "charges": [{"charge": "0", "starting_structures": "177", "it_is": "two hydroxyls", "its_anions": [{"atom": "O", "its_metals_(and_how_many_O_each_has)": "Zn at 1.93 Å (4 O), Ga at 1.96 Å (5 O)", "Bader_charge_e": -1.28}, {"atom": "O", "its_metals_(and_how_many_O_each_has)": "Ga at 1.92 Å (4 O), Zn at 1.97 Å (4 O), In at 2.44 Å (6 O)", "Bader_charge_e": -1.32}], "hydrogen": [{"nearest_O_Å": 1.019, "next_O_Å": 1.51, "between_those_O_Å": 2.53, "nearest_O's_metals": "Ga at 1.92 Å (4 O), Zn at 1.97 Å (4 O), In at 2.44 Å (6 O)", "other_H_Å": 6.798, "Bader_charge_e": 0.64}, {"nearest_O_Å": 0.975, "next_O_Å": 1.81, "between_those_O_Å": 2.71, "nearest_O's_metals": "Zn at 1.93 Å (4 O), Ga at 1.96 Å (5 O)", "other_H_Å": 6.798, "Bader_charge_e": 0.6}], "from_the_chosen_site_Å": 8.19, "film's_change": {"furthest_move": "Ga by 0.67 Å", "move_over_0.5_Å": "1 Ga, 3 O, 1 Zn and 1 In", "bonds_broken": "1 In–O and 1 Zn–O", "bonds_made": "2 In–O and 1 Ga–O"}, "atoms_within_3.5_Å_xyz": "O -0.85 0.25 -0.17; In 1.27 0.87 -0.04; Zn -0.78 -1.05 1.40; Ga -0.72 -0.66 -1.77; O 1.13 -0.29 -1.79; O 1.08 -0.35 1.82; Zn -2.46 1.23 -0.74; O -0.81 -2.46 -1.49; O -0.28 -2.87 1.03; O 0.28 2.87 -1.03; O 1.14 2.54 1.39; H -0.48 2.63 -1.65; O -2.37 -0.44 2.20; O 3.25 0.27 0.40; O -1.95 2.53 0.87; Ga 0.60 -3.36 -0.66; O -3.04 -0.50 -1.65", "its_own_atoms'_wavenumbers_cm⁻¹": [3524, 2640, 1243, 1127, 986, 798, 510, 493, 464, 391, 275, 225], "formation_energy_eV": {"r²SCAN": -1.22, "HSE06": -0.98, "DD-PBE0": -1.03, "HISS": -1.21, "HSE06, relaxed": -0.98}, "to_add_for_a_free_energy_eV": {"against": "0.01 bar of H₂O"}, "lowest_form_of_the_other_sort": {"it_is": "a whole molecule", "its_anions": [{"atom": "O", "its_metals_(and_how_many_O_each_has)": "Zn at 2.12 Å (5 O)", "Bader_charge_e": -1.3}], "hydrogen": [{"nearest_O_Å": 1.009, "next_O_Å": 1.58, "between_those_O_Å": 2.56, "nearest_O's_metals": "Zn at 2.12 Å (5 O)", "other_H_Å": 1.642, "Bader_charge_e": 0.63}, {"nearest_O_Å": 0.998, "next_O_Å": 1.65, "between_those_O_Å": 2.62, "nearest_O's_metals": "Zn at 2.12 Å (5 O)", "other_H_Å": 1.642, "Bader_charge_e": 0.62}], "from_the_chosen_site_Å": 2.7, "film's_change": {"furthest_move": "O by 0.35 Å"}, "its_own_atoms'_wavenumbers_cm⁻¹": [3018, 2832, 1597, 1060, 983, 831, 350, 282, 199], "formation_energy_eV": {"r²SCAN": -0.43, "HSE06": -0.14, "DD-PBE0": -0.17, "HISS": -0.25, "HSE06, relaxed": -0.15}, "to_add_for_a_free_energy_eV": {"against": "0.01 bar of H₂O", "100 °C": 0.84}}}], "two_hydroxyls_over_the_whole_molecule_eV": {"r²SCAN": -0.79, "HSE06": -0.84, "DD-PBE0": -0.85, "HISS": -0.95, "HSE06, relaxed": -0.84}, "note_on_the_runs": "A run of rough relaxations has up to four, with the time of all and the steps of the longest.", "run_times": ["rough r²SCAN relaxations of a search, in our DFT code, 49 runs (168 to 171 atoms): 70 to 1,837 s each on 4 vCPUs (AMD EPYC, Intel Xeon).", "relaxations with a learned potential, and not DFT (171 atoms): 9 s on one shared H100.", "r²SCAN relaxation and single point, in our DFT code, 2 runs (171 atoms): 209 to 256 s each on 8 vCPUs (AMD EPYC, Intel Xeon).", "single points in HSE06, DD-PBE0, HISS, with the search for lower states, in our DFT code, 2 runs (171 atoms): 44 to 81 s each on one H100.", "HSE06 relaxation and single point, in our DFT code, 2 runs (171 atoms): 26 to 37 s each on one H100.", "r²SCAN force constants by finite differences, in our DFT code, 3 runs (168 to 171 atoms): 277 to 1,806 s each on 8 vCPUs (Intel Xeon).", "the molecule H₂O in each method, with its modes, in our DFT code (3 atoms): 161 s on 8 vCPUs (AMD EPYC).", "rough r²SCAN relaxations of a search, in our DFT code (168 atoms): 52 s on 8 vCPUs (AMD EPYC).", "r²SCAN relaxation and single point, in our DFT code (168 atoms): 16 s on one H200.", "single points in HSE06, DD-PBE0, HISS, with the search for lower states, in our DFT code (168 atoms): 43 s on one H200.", "HSE06 relaxation and single point, in our DFT code (168 atoms): 34 s on one H200.", "single points in r²SCAN, HSE06, DD-PBE0, HISS, with the search for lower states, in our DFT code (168 atoms): 123 s on one H200.", "single points in HSE06, with the search for lower states, in our DFT code (168 atoms): 40 s on one H200."]}